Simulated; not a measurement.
{"formula": "MgZnTe2", "space_group": "Pna2_1", "property": "refractive index and optical absorption", "method": {"name": "r²SCAN+rVV10 by independent particles, moved to HSE06's gap, without excitons, local fields, phonons or spin–orbit coupling", "program": "dft", "known_error": "In our tests on 54 crystals with direct gaps over 1.2 eV, it missed the refractive index measured below the gap by 3% on average, while Abbe numbers were about a quarter too high, and absorption near the edge was often only half the measured."}, "notes": ["The onsets share the error of HSE06's gap. In our tests on 150 semiconductors to which it gave 1 to 4 eV, HSE06 missed the measured gap by 0.3 eV on average, and was up to about 1 eV too narrow in ionic ones.", "The remaining notes are on the crystal's structure and ground state.", "The gap in r²SCAN+rVV10 is typically 20 to 30% too narrow, by our tests.", "With spin–orbit coupling a gap in r²SCAN+rVV10 is usually too narrow, so it needn't be nearer the real one than the gap without."], "caution": "Some of these results are doubtful; see the notes after them.", "structure": {"cell": {"a": 7.643, "b": 8.867, "c": 7.255}, "sites": [["Mg", "4a", 0.0863, 0.1233, 0], ["Zn", "4a", 0.0795, 0.6258, 0.0014], ["Te", "4a", 0.0734, 0.6169, 0.3659], ["Te", "4a", 0.0925, 0.1337, 0.3842]], "relaxed_in": "r²SCAN+rVV10", "starting_structure": "a calculated one from the Alexandria database"}, "values": {"refractive_index_at_long_wavelengths": 2.49, "electronic_permittivity": 6.18, "refractive_index_at_589_nm": 2.68, "refractive_index_at_589_nm_by_polarisation": {"along a": 2.67, "along b": 2.67, "along c": 2.69}, "birefringence_at_long_wavelengths": 0.021, "birefringence_at_589_nm": 0.026, "abbe_number": 9.8, "onset_of_direct_absorption_at_1_per_μm_eV": 2.9, "onset_above_band_gap_eV": 0.06, "onset_of_direct_absorption_at_10_per_μm_eV": 3.73, "direct_absorption_at_589_nm_per_μm": 0, "efficiency_of_an_ideal_solar_cell_0.5_μm_thick_by_direct_absorption_percent": 5.7}, "ground_state": {"method": "r²SCAN+rVV10", "program": "dft", "energy_above_hull_meV_per_atom": 17, "magnetic_order": "none"}, "notes_on_the_results": {"notes": ["Every transition is moved up by 0.34 eV, which makes the least direct gap 2.84 eV, as in HSE06. That is also its band gap.", "The transition across r²SCAN+rVV10's least direct gap, at Γ, is allowed: its Kane energy 2|p|²/m is 8.65 eV, as a mean over polarisations (13 along a, 13 along b and 0.00 along c). That is summed over the 2 transitions within about 0.03 eV of the lowest. Another strong transition lies only 0.08 eV higher, and isn't counted.", "The polarisations' onsets lie close together: their spread, from where one reaches 1 per μm to where all do, is 0.07 eV.", "Up to 10 eV, the mean ε₂, smoothed by 0.1 eV, has peaks of 12 at 5.0 eV and 12 at 6.1 eV.", "Sunlight (AM1.5G) offers 2.8 mA/cm² above the band gap of 2.84 eV, of which a film 500 nm thick on a mirror, with no reflection at its front, absorbs 2.5. With only the radiative loss of a perfect absorber with that gap, a film's efficiency would be 5.7%.", "Spin–orbit coupling, which is left out, narrows the least direct gap by 0.30 eV, and may move the onsets by as much. The Abbe number would be lower, with the edge so near to blue light."]}, "run_times": {"this_property": ["HSE06 single point with band energies (16 atoms, 24 k-points, bands at 4 k-points): 38 s on 16 vCPUs (AMD EPYC).", "r²SCAN+rVV10 single point with independent-particle optics (16 atoms, 36 k-points, 18-point k-mesh for the optics, 194 bands, k·p interpolation between the k-points): 2.8 min on 4 vCPUs (AMD EPYC).", "r²SCAN+rVV10 single point with independent-particle optics (16 atoms, 36 k-points, 1 k-point for the optics, 31 empty bands): 79 s on 4 vCPUs (AMD EPYC).", "Together these used 26 vCPU-minutes."]}}